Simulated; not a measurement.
{"formula": "Rb4InGe3Br12", "space_group": "Im-3m", "property": "orbital make-up of the electronic states", "method": {"name": "r²SCAN+rVV10, with Löwdin's projections of the states", "program": "our DFT code", "known_error": "In our tests on 61 crystals, our DFT code and VASP agreed within 0.05 eV on a centre and 1 point on a share nine times in ten, but another choice of orbitals often changes a share by 10 to 60% of itself, and typically moves a centre by 0.1 eV, or by 0.3 for an early metal's d and 0.7 for a metal's p."}, "notes": ["Our DFT code projects the states on free atoms' orbitals, made orthogonal by Löwdin's method, and our own script averages over energy, so counts and shares are approximate.", "A shell's centre is the mean energy of the middle 80% of its filled states, over all its element's atoms, and its marks are the means around their 10% and 90% points. Its count includes its share of the bonds, so a formally empty shell has one too.", "Energies are from the Fermi level, and states are counted down to −17 eV. A shell may have gaps between its marks, so its centre is a mean and needn't be a level. Weight in a distant band can pull a mark far out, and the centre too.", "Densities of states are of both spins, and are converged to about 5%, except beside narrow peaks and in dips. Those at the Fermi level are averaged over about 0.1 eV, so beside a steep edge they take in its tail.", "The empty d shell of Rb isn't projected on, though those of Ca, Sr and Ba are. So the other atoms' figures take in part of that weight, and can read up to about a fifth higher than they would beside one of those three.", "The rest of the states lies in shells that aren't named, such as most elements' outer s, or in no orbital, as between the atoms. Most metals' empty p shells aren't projected on, so their neighbours' counts and shares take in part of that weight.", "These states are calculated without spin–orbit coupling, which would split Br 4p, In 5p and Rb 4p."], "caution": "The crystal's structure or ground state is in some doubt; see the notes after the results.", "structure": {"cell": {"a": 10.976}, "sites": [["Rb", "8c", 0.25, 0.25, 0.25], ["In", "2a", 0, 0, 0], ["Ge", "6b", 0, 0.5, 0.5], ["Br", "12d", 0.25, 0, 0.5], ["Br", "12e", 0.2532, 0, 0]], "relaxed_in": "r²SCAN+rVV10", "starting_structure": "a calculated one from the Alexandria database"}, "values": {"filled_shells": {"Rb 4p": {"electrons_per_atom": 6.0, "centre_eV": -11.82, "lower_mark_eV": -11.9, "upper_mark_eV": -11.8}, "In 5s": {"electrons_per_atom": 1.3, "centre_eV": -4.87, "lower_mark_eV": -11.1, "upper_mark_eV": -0.2}, "In 5p": {"electrons_per_atom": 1.4, "centre_eV": null, "lower_mark_eV": null, "upper_mark_eV": -3.1}, "Ge 4s": {"electrons_per_atom": 1.9, "centre_eV": -7.64, "lower_mark_eV": -11.4, "upper_mark_eV": -1.8}, "Ge 4p": {"electrons_per_atom": 1.8, "centre_eV": null, "lower_mark_eV": null, "upper_mark_eV": -2.2}, "Br 4p": {"electrons_per_atom": 5.4, "centre_eV": -3.62, "lower_mark_eV": -5.6, "upper_mark_eV": -2.6}}, "states_at_the_fermi_level_per_eV_per_atom": 0.095, "mean_states_per_eV_per_atom_in_ranges_from_the_fermi_level": {"−1.5 to 0 eV": 0.066, "−0.3 to 0 eV": 0.096, "0 to 0.3 eV": 0.091, "0 to 1.5 eV": 0.11}, "shares_at_the_fermi_level_percent": {"In 5s": 34, "Br 4p": 28, "Ge 4p": 24, "Ge 4s": 3, "In 5p": 2, "the rest": 9}, "states_at_the_fermi_level_per_eV_per_atom_of_its_element": {"In 5s": 0.64, "In 5p": 0.042, "Ge 4s": 0.021, "Ge 4p": 0.15, "Br 4p": 0.044}}, "ground_state": {"method": "r²SCAN+rVV10", "program": "our DFT code", "energy_above_hull_meV_per_atom": 62, "magnetic_order": "none"}, "notes_on_the_results": {"notes": ["Part of In 5p lies far down, among the s bands, which pull its lower mark down to −16.2 eV, and can pull its centre too, which comes out at −8.01 eV, so neither is given as a value.", "Part of Ge 4p lies far down, among the s bands, which pull its lower mark down to −15.9 eV, and can pull its centre too, which comes out at −6.14 eV, so neither is given as a value.", "Within 1.5 eV of the Fermi level the density of states, per eV and atom and averaged over about 0.1 eV, is highest (0.27) at +1.15 eV. Within 1.5 eV of the Fermi level it is lowest (0.011) at −0.90 eV.", "The remaining notes are on the crystal's structure and ground state.", "In our runs, under 1% of the halogen-rich crystals that began from a measured structure were metals without moments. So the real crystal may distort, split its valences or take moments, and have a gap, though HSE06 seldom opened one in such a metal's own structure."]}, "run_times": {"this_property": ["Our DFT code, r²SCAN+rVV10 single point with density of states (20 atoms, 5×5×5 k-mesh, 9×9×9 k-mesh for the density of states): 52 s on 16 vCPUs (Intel Xeon)."]}}